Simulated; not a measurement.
{"formula": "La2Ga3Ge", "space_group": "Pmm2", "property": "relaxed structure and formation energy", "method": {"name": "r²SCAN", "program": "dft", "known_error": "On alloys and other crystals with few anions or none in our tests, it missed measured formation enthalpies by 0.05 eV per atom and volumes by 1.5% on average. Its competing phases and elements may have used any of our builds. Put on one zero, their energies agreed within 0.13 meV per atom in nine of ten, but about one magnetic run in fifty ended in another state."}, "notes": ["A learned potential took the relaxation's first steps, and DFT finished it. No distortion of lower symmetry was looked for, except any that an order of spins or orbitals brings, so the crystal may be unstable against one.", "The hull is built from a list of measured and predicted phases of these elements, in the same method. Most of those were relaxed by a learned potential and then loosely by DFT, which in a few left the potential's cell as it was.", "The states at the Fermi level are averaged over about 0.1 eV.", "A label such as La1 counts that element's sites, in the structure's order.", "The formation energy is relative to double hcp La, α-Ga and diamond Ge.", "Our list of phases has no other structure of this formula, so none was compared."], "structure": {"cell": {"a": 4.263, "b": 4.488, "c": 7.376}, "sites": [["La", "1a", 0, 0, 0], ["La", "1c", 0.5, 0, 0.4933], ["Ga", "1b", 0, 0.5, 0.3351], ["Ga", "1b", 0, 0.5, 0.6669], ["Ga", "1d", 0.5, 0.5, 0.8255], ["Ge", "1d", 0.5, 0.5, 0.1606]], "relaxed_in": "r²SCAN", "before_relaxation": {"source": "a calculated one from the Alexandria database", "space_group": "Pmm2", "cell": {"a": 4.307, "b": 4.427, "c": 7.46}, "sites": [["La", "1a", 0, 0, 0], ["La", "1c", 0.5, 0, 0.4918], ["Ga", "1b", 0, 0.5, 0.3347], ["Ga", "1b", 0, 0.5, 0.666], ["Ga", "1d", 0.5, 0.5, 0.8247], ["Ge", "1d", 0.5, 0.5, 0.1594]]}}, "values": {"formation_energy_eV_per_atom": -0.85, "energy_above_hull_meV_per_atom": 0, "cohesive_energy_eV_per_atom": 4.23, "band_gap_eV": 0.0, "states_at_fermi_level_per_eV_per_atom": 0.38, "unenhanced_sommerfeld_coefficient_mJ_per_K2_per_mol_of_atoms": 0.89, "density_g_per_cm3": 6.58, "volume_Å3_per_atom": 23.52, "magnetic_order": "none", "dimensions_of_bonding": 3, "is_polar": true, "nearest_neighbours_Å": {"Ga–Ga": 2.43, "Ga–Ge": 2.47, "La–Ga": 3.31, "La–Ge": 3.31}, "neighbours": {"La1": "4 Ge at 3.31 Å and 8 Ga (2 at 3.33, 2 at 3.34 and 4 at 3.35 Å)", "La2": "10 Ga (4 at 3.31, 2 at 3.32 and 4 at 3.35 Å) and 2 Ge at 3.33 Å", "Ga1": "1 Ga at 2.45 Å, 2 Ge at 2.49 Å and 6 La (4 at 3.31 and 2 at 3.34 Å)", "Ga2": "3 Ga (2 at 2.43 and 1 at 2.45 Å) and 6 La (2 at 3.33 and 4 at 3.35 Å)", "Ga3": "2 Ga at 2.43 Å, 1 Ge at 2.47 Å and 6 La (2 at 3.32 and 4 at 3.35 Å)", "Ge": "3 Ga (1 at 2.47 and 2 at 2.49 Å) and 6 La (4 at 3.31 and 2 at 3.33 Å)"}, "lowest_mixture_of_other_formulas": [{"formula": "La3Ga4Ge2", "space_group": "C2/m", "share_of_atoms": 0.75, "formation_energy_eV_per_atom": -0.855, "structure_is_from": "Alexandria"}, {"formula": "LaGa2", "space_group": "P6/mmm", "share_of_atoms": 0.25, "formation_energy_eV_per_atom": -0.819, "structure_is_from": "the Materials Project"}], "energy_above_that_mixture_meV_per_atom": -4}, "notes_on_the_results": {"notes": ["The relaxed crystal is itself among the listed phases, one from Alexandria.", "No lower state came from starting with parallel spins."]}, "run_times": {"relaxation_and_ground_state": ["The learned potential PET-MAD, first guess at the structure, which DFT may not use (6 atoms): 13 s on 4 vCPUs (AMD EPYC).", "r²SCAN single point, 5 runs (6 atoms): from 12 s (224 k-points, light settings) to 23 s (630 k-points) on 4 vCPUs (AMD EPYC), summing to 93 s.", "r²SCAN relaxation (6 atoms, 280 k-points, 5 steps): 24 s on 4 vCPUs (AMD EPYC).", "r²SCAN single point with band energies (6 atoms, 300 k-points, bands at 282 k-points): 11 s on 16 vCPUs (AMD EPYC).", "Together these used 12 vCPU-minutes."]}}